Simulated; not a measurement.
{"formula": "CdZn2Te3", "space_group": "Cc", "property": "point defect", "of": {"defect": "Zn on Cd's site"}, "method": {"name": "r²SCAN+rVV10 supercell at one k-point, searched from several starting structures in PBEsol, corrected for its size, and set against HSE06's band edges", "program": "VASP 6.6.1, with our DFT code for the band edges and the permittivity, and pydefect 0.10.1 for the correction"}, "notes": ["Charges from +2 to −2 were calculated, in a supercell of 48 atoms whose images lie 11.6 Å apart. There, at one mean-value k-point, away from Γ, VASP relaxed 15 defect structures with PBEsol, and then, with r²SCAN+rVV10, the best at each charge that the defect held. A relaxation stops, often at its first step in the second functional, once it is predicted to gain under 4 meV more in the first or 8 meV in the second, and that gain is counted. One that runs out of steps may have up to 50 meV left. The size correction (after Kumagai and Oba) uses a static permittivity of 10.4 to 10.5 by axis.", "An electron that might trap itself beside it wasn't sought. Only the nearest neighbours are listed, so longer bonds may be left out.", "The remaining notes are on the crystal's structure and ground state.", "The gap in r²SCAN+rVV10 is typically 20 to 30% too narrow, by our tests.", "With spin–orbit coupling a gap in r²SCAN+rVV10 is usually too narrow, so it needn't be nearer the real one than the gap without."], "values": {"host_band_gap_eV": 2.01, "stable_charges": [0], "transition_levels": [], "formation_energy_with_fermi_level_at_valence_band_top_eV": {"0": 0.03}, "formation_energy_with_fermi_level_in_mid_gap_eV": 0.03, "growth_for_these_energies": {"favours_the_defect": "most", "chemical_potentials_from_elements_at_0_K_eV": {"Zn": -0.04, "Cd": 0.0}, "in_equilibrium_with": ["the phases into which the crystal would decompose, in its place", "solid CdTe from the Materials Project", "solid ZnTe from the Materials Project"]}}, "structure": {"cell": {"a": 7.614, "b": 13.23, "c": 7.596, "beta": 109.18}, "sites": [["Cd", "4a", 0, 0.086, 0], ["Zn", "4a", 0.0006, 0.4169, 0.0019], ["Zn", "4a", 0.0008, 0.2542, 0.5026], ["Te", "4a", 0.1092, 0.4183, 0.3699], ["Te", "4a", 0.133, 0.2598, 0.8716], ["Te", "4a", 0.1357, 0.0927, 0.3904]], "relaxed_in": "r²SCAN+rVV10", "starting_structure": "a calculated one from the Alexandria database"}, "ground_state": {"method": "r²SCAN+rVV10", "program": "our DFT code", "energy_above_hull_meV_per_atom": 5, "magnetic_order": "none"}, "notes_on_the_results": {"notes": ["Aligned by the mean electrostatic potential, HSE06's valence-band top lies 0.25 eV below r²SCAN+rVV10's, and its conduction-band bottom 0.21 eV above r²SCAN+rVV10's, whose gap is 1.56 eV with the supercell's settings. These values leave out spin–orbit coupling, which narrows the ground state's gap by 0.27 eV. Unless it is said below, a deep level stays put while those edges move, so its depth changes by that edge's shift.", "The defect is neutral at every Fermi level, with no level in the gap.", "At a charge of 0, it has 4 Te at 2.67 Å, where Cd had 4 Te at 2.81 Å.", "These energies put the crystal 5 meV per atom above its competing phases of other formulas, which is within the functional's error, so it is taken as level with them, which narrows the chemical potentials' range or fixes them."], "on_the_method": {"known_error": "This sort of defect wasn't checked systematically, but donors' levels deeper than 0.1 eV were 0.4 eV from measured ones on average, and anion vacancies' 0.6 eV; formation energies were 0.5 eV off for Schottky and Frenkel pairs, nearly all in halides, and a like calculation of neutral oxygen vacancies was 0.8 eV off."}}, "run_times": {"this_property": ["Our DFT code, r²SCAN single point, 2 runs (12 atoms): 14 s (3×3×3 k-mesh) and 1.9 min (5×5×5 k-mesh) on 4 vCPUs.", "Our DFT code, r²SCAN single point with band energies (12 atoms, 3×3×3 k-mesh, bands at 72 k-points): 14 s on 16 vCPUs (AMD EPYC).", "Our DFT code, r²SCAN single point with band energies (12 atoms, 3×3×3 k-mesh, bands at 5 k-points): 17 s on 4 vCPUs (Intel Xeon Platinum 8488C).", "Our DFT code, HSE06 single point (12 atoms, 3×3×3 k-mesh): 80 s on 16 vCPUs (Intel Xeon).", "Our DFT code, r²SCAN single point with band energies (12 atoms, 4×4×4 k-mesh, bands at 4 k-points): 27 s on 4 vCPUs (Intel Xeon Platinum 8488C).", "Our DFT code, r²SCAN DFPT Γ-point phonons, permittivity and Born charges with their ground state (12 atoms, 36 k-points, 135-point k-mesh for the density and further k-points of its own for the field's response): 2.5 min on 16 vCPUs (AMD EPYC).", "pydefect, finite-size charge corrections, 12 runs: 2 s each on 4 vCPUs (AMD EPYC), summing to 24 s.", "Its runs, timed or not, include those on the perfect crystal, and any on an element, but not those behind its hull of competing phases."]}}